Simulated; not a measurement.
{"formula": "Au8GaAl2", "space_group": "C2/m", "property": "electric field gradients and quadrupole couplings", "method": {"name": "r²SCAN", "program": "dft", "known_error": "These runs use's own PAW data, which differ from the ground state's."}, "notes": ["The gradients are for atoms at rest. Vzz is the tensor's principal value of largest size. A coupling is the size of eQVzz/h, for the isotope's tabulated quadrupole moment Q (Stone, IAEA, INDC(NDS)-0833, 2021). A site's number counts its element's sites in the structure's order.", "Spin–orbit coupling is left out, which can move the gradients at and beside Au. In our tests it moved some heavy elements' by next to nothing, and Bi's in Bi₂Se₃ by over half."], "caution": "Some of these results are doubtful; see the notes after them.", "values": {"sites": {"Au1": {"Vzz_1e21_V_per_m2": -6.86, "asymmetry": 0.02, "Vzz_axis": "at 55° to its shortest bond (to Ga)", "isotope": "197Au", "quadrupole_coupling_size_MHz": 90.7, "highest_NQR_line_MHz": 45.4}, "Au2": {"Vzz_1e21_V_per_m2": -13.5, "asymmetry": 0.81, "Vzz_axis": "towards a neighbouring Au", "isotope": "197Au", "quadrupole_coupling_size_MHz": 178, "highest_NQR_line_MHz": 98.2}, "Au3": {"Vzz_1e21_V_per_m2": -11.6, "asymmetry": 0.46, "Vzz_axis": "towards a neighbouring Au", "isotope": "197Au", "quadrupole_coupling_size_MHz": 154, "highest_NQR_line_MHz": 79.7}, "Ga": {"Vzz_1e21_V_per_m2": -10.4, "asymmetry": 0.67, "isotope": "69Ga", "quadrupole_coupling_size_MHz": 43.0, "highest_NQR_line_MHz": 23.0}, "Al": {"Vzz_1e21_V_per_m2": -1.32, "asymmetry": 0.83, "isotope": "27Al", "quadrupole_coupling_size_MHz": 4.67, "highest_NQR_line_MHz": 1.27}}}, "structure": {"cell": {"a": 7.443, "b": 13.567, "c": 4.61, "beta": 125.31}, "sites": [["Au", "4g", 0, 0.1201, 0], ["Au", "4i", 0.3595, 0, 0.1259], ["Au", "8j", 0.24, 0.3162, 0.2505], ["Ga", "2c", 0, 0, 0.5], ["Al", "4h", 0, 0.3415, 0.5]], "relaxed_in": "r²SCAN", "starting_structure": "a calculated one from the Alexandria database"}, "ground_state": {"method": "r²SCAN", "program": "dft", "energy_above_hull_meV_per_atom": 23, "magnetic_order": "none"}, "notes_on_the_results": {"notes": ["By Löwdin's projections in the DFT code, Au1's d orbitals hold 9.72 electrons, and dxy + dx²−y² − (dxz + dyz)/2 − dz² is +0.02, with z along the axis of Vzz; Au2's d orbitals hold 9.65 electrons, and dxy + dx²−y² − (dxz + dyz)/2 − dz² is +0.06, with z along the axis of Vzz; Au3's d orbitals hold 9.67 electrons, and dxy + dx²−y² − (dxz + dyz)/2 − dz² is +0.02, with z along the axis of Vzz. These counts move charge from anions to cations, so they compare only between sites with like neighbours, and to about 0.03 electron. A positive imbalance makes Vzz more positive, but uneven p orbitals, which aren't counted, often outweigh it.", "The gradient at Au1, Au2 and Au3 is less sure than the known error says. Those of linear gold(I) were 11 to 38% too small, and those of square-planar gold(III) up to 1.9 mm/s off, most of all where the measured one is near zero.", "At Ga and Al, a coarser mesh of k-points may change the gradient by up to a quarter, or by 0.04 × 10²¹ V/m² where it is small.", "Where the asymmetry is near 1, Vzz's sign and axis say little."]}, "run_times": {"this_property": ["r²SCAN single point with electric field gradients (11 atoms, 1,008 k-points): 49 s on 16 vCPUs (Intel Xeon).", "r²SCAN single point with electric field gradients on a coarser k-mesh as a check (11 atoms, 480 k-points): 76 s on 4 vCPUs (Intel Xeon).", "r²SCAN single point (11 atoms, 480 k-points): 20 s on 16 vCPUs (AMD EPYC).", "Together these used 23 vCPU-minutes."]}}